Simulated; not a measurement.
{"formula": "CaLa5Ga3", "space_group": "P6_3/mcm", "property": "optical response and colour of a metal", "method": {"name": "r²SCAN", "program": "dft", "known_error": "In our tests on 21 metals, its reflectance near 633 nm missed the measured one by 4 percentage points in the median, but by 19 to 28 in copper, TiN and AuAl₂, and in an earlier test by 38 in VN."}, "notes": ["The spectrum is that of independent particles, without local fields or spin–orbit coupling. The free electrons' damping isn't calculated, but taken as 0.1 eV. The transitions between bands are smeared by 0.1 eV, and their lifetimes, which would smooth peaks and dips, are left out.", "A reflectance is a flat surface's at normal incidence, and the colour is that of its mirror reflection in daylight. They and ε are means over polarisations. The film is free-standing and has that mean ε, and the sunlight is AM1.5G. The sphere is far smaller than the wavelength, and a value for a range is a mean over photon energy.", "r²SCAN misplaces the f levels of La, so the transitions from or to them are unreliable.", "The lowest plasmon is taken as the first energy at which ε₁ rises through zero with an ε₂ under 2, or under 5 if that zero is sharp. The strongest peak of energy loss can lie far higher. Over 8 eV ε₁ often grazes zero, so the plasmon can be many eV wide, and another zero could have counted. Its energy hasn't been tested against measurement."], "structure": {"cell": {"a": 9.321, "c": 6.954}, "sites": [["Ca", "2b", 0, 0, 0], ["La", "4d", "1/3", "2/3", 0], ["La", "6g", 0.3372, 0, 0.25], ["Ga", "6g", 0.6745, 0, 0.25]], "relaxed_in": "r²SCAN", "starting_structure": "a calculated one from the Alexandria database"}, "values": {"unscreened_plasma_energy_of_free_electrons_eV": 2.38, "least_unscreened_plasma_energy_over_polarisations_eV": 2.05, "polarisation_of_plasmon_and_onset": "along c", "lowest_plasmon_eV": 11.27, "interband_onset_eV": null, "reflectance_percent": {"450 nm": 61, "550 nm": 60, "633 nm": 61, "650 nm": 61}, "permittivity_at_633_nm": {"ε1": -5.0, "ε2": 26}, "interband_ε2": {"0.5 eV": 57, "0.75 eV": 44, "1 eV": 37, "1.25 eV": 34, "1.5 eV": 33, "2 eV": 25, "3 eV": 9.7, "5 eV": 5.9}, "plasmonic_quality_−ε1/ε2_at_633_nm": 0.19, "colour_CIELAB": {"L*": 82, "a*": 1, "b*": 0, "C*": 1}, "sunlight_absorbed_by_an_opaque_piece_percent": 39, "daylight_through_a_10_nm_film_percent": 20, "width_of_hyperbolic_range_eV": 0.0, "absorption_of_a_small_sphere_in_water_um2_per_um3": {"400 to 700 nm": 16, "700 to 1350 nm": 4.3}, "mean_interband_ε2_from_800_to_2500_nm": 40}, "ground_state": {"method": "r²SCAN", "program": "dft", "energy_above_hull_meV_per_atom": 38, "magnetic_order": "none"}, "notes_on_the_results": {"notes": ["The free electrons' plasma energy is 2.38 eV (2.0 across c and 2.9 along c). The plasmon is given for light polarised along c, where the crystal conducts best. That polarisation's ε₁ first rises through zero at 0.87 eV, but with an ε₂ of 28 that is too damped to count as a plasmon. The lowest zero that is sharp, or has little loss, is the plasmon at 11.27 eV.", "For light polarised along c, the ε₂ of the transitions between bands is already over 1 at 0.3 eV, the lowest energy that is looked at, so no onset is given. A clear window, in which it stays under 1 just above the plasmon, is looked for only where the plasmon lies under 5 eV.", "The absorption of a small sphere of it in water has no strong, clear peak between 0.5 and 5 eV, but rises to 91 μm² per μm³ by 5 eV. The sphere's plasmon needs ε₁ near −3.5 and a small ε₂.", "From 3.44 eV to 3.97 eV, ε₁ is negative for one polarisation and positive for another, and that is the widest of several such stretches. But to count as hyperbolic it has to be larger in size than ε₂ in both, and no such range is 0.05 eV wide. Within that stretch it comes nearest at 3.68 eV, where ε is −2.6 + 8.1i across c and 1.7 + 8.7i along c."]}, "run_times": {"this_property": ["r²SCAN single point with independent-particle optics (18 atoms, 175 k-points, 378 bands, k·p interpolation between the k-points): 10 min on 4 vCPUs (Intel Xeon)."]}}